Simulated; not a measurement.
{"formula": "NaAg2RhF6", "space_group": "R-3", "property": "band gap", "method": {"name": "HSE06, without phonons or spin–orbit coupling, but for the values that name the coupling", "program": "dft", "known_error": "In our tests on 13 compounds of Ru, Rh or Os without moments, to which it gave under 2.3 eV, HSE06's gap was always wider than the measured one, by 0.35 eV on average."}, "notes": ["If this gap lies between the filled and the empty d levels of Rh, excitations within that shell can absorb light far below it.", "Coordinates of k are in the reciprocal axes of the conventional cell."], "values": {"band_gap_eV": 3.79, "gap_type": "indirect", "valence_top_at": "zone-boundary point k = (0, 0.5, 1)", "conduction_bottom_at": "Γ", "least_direct_gap_eV": 4.02, "least_direct_gap_at": "Γ", "band_gap_with_spin_orbit_eV": 3.74}, "structure": {"cell": {"a": 5.836, "c": 13.632}, "sites": [["Na", "3a", 0, 0, 0], ["Ag", "6c", 0, 0, 0.2528], ["Rh", "3b", 0, 0, 0.5], ["F", "18f", 0.0271, 0.4173, 0.2476]], "relaxed_in": "r²SCAN", "starting_structure": "a calculated one from the Alexandria database"}, "ground_state": {"method": "r²SCAN", "program": "dft", "energy_above_hull_meV_per_atom": 0, "band_gap_eV": 2.12, "magnetic_order": "none"}, "notes_on_the_results": {"notes": ["The gap with spin–orbit coupling is HSE06's, less the 0.05 eV that the coupling takes from the gap in r²SCAN on this structure."]}, "run_times": {"this_property": ["HSE06 single point (10 atoms, 4×4×4 k-mesh): 5 s on 16 vCPUs (AMD EPYC).", "r²SCAN+SOC single point with band energies (10 atoms, 4×4×4 k-mesh, with a search for the band edges over many further k-points): 5 s on 16 vCPUs (Intel Xeon).", "Together these used 2.7 vCPU-minutes.", "Of these, the runs added for a study of the band edges with spin–orbit coupling (methods run: r²SCAN+SOC) used 80 vCPU-seconds.", "A calculation may also rest on runs that weren't added for it."]}}